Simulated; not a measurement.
{"formula": "SrAgIn2", "space_group": "R-3m", "property": "electric field gradients and quadrupole couplings", "method": {"name": "r²SCAN", "program": "dft", "known_error": "In our tests on 74 crystals, 83 quadrupole couplings of various elements lay typically 10% from the measured ones, and within 25% four times in five, though small ones can be far off."}, "notes": ["The gradients are for atoms at rest. Vzz is the tensor's principal value of largest size. A coupling is the size of eQVzz/h, for the isotope's tabulated quadrupole moment Q (Stone, IAEA, INDC(NDS)-0833, 2021).", "Spin–orbit coupling is left out, which can move the gradients at and beside In. In our tests it moved some heavy elements' by next to nothing, and Bi's in Bi₂Se₃ by over half."], "caution": "Some of these results are doubtful; see the notes after them.", "values": {"sites": {"Sr": {"Vzz_1e21_V_per_m2": -0.23, "asymmetry": 0.0, "isotope": "87Sr", "quadrupole_coupling_size_MHz": 1.7, "highest_NQR_line_MHz": 0.283}, "Ag": {"Vzz_1e21_V_per_m2": 7.18, "asymmetry": 0.0}, "In": {"Vzz_1e21_V_per_m2": 0.6, "asymmetry": 0.0, "Vzz_axis": "along c", "isotope": "115In", "quadrupole_coupling_size_MHz": 11.2, "highest_NQR_line_MHz": 1.87}}}, "structure": {"cell": {"a": 4.715, "c": 17.846}, "sites": [["Sr", "3a", 0, 0, 0], ["Ag", "3b", 0, 0, 0.5], ["In", "6c", 0, 0, 0.2128]], "relaxed_in": "r²SCAN", "starting_structure": "a calculated one from the Alexandria database"}, "ground_state": {"method": "r²SCAN", "program": "dft", "energy_above_hull_meV_per_atom": 90, "magnetic_order": "none"}, "notes_on_the_results": {"notes": ["At In, a coarser mesh of k-points changes the gradient by 14%.", "By Löwdin's projections, In's p orbital along the axis of Vzz holds 0.81 electrons, and the two across it 0.76 each on average. These counts move charge from anions to cations, so they compare only between sites with like neighbours, and to about 0.03 electron. In our tests an imbalance of under 0.2 electron followed the gradient poorly.", "At Sr and Ag, a coarser mesh of k-points may change the gradient by up to a quarter, or by 0.04 × 10²¹ V/m² where it is small.", "The remaining notes are on the crystal's structure and ground state.", "Another structure of this formula, one from OQMD in space group Cmcm, lies 67 meV per atom below the crystal."]}, "run_times": {"this_property": ["r²SCAN single point with electric field gradients, 2 runs (4 atoms): 10 s (8,640 k-points) and 11 s (4,000 k-points) on 16 vCPUs.", "r²SCAN single point (4 atoms, 1,960 k-points): 12 s on 4 vCPUs (AMD EPYC).", "Together these used 6.4 vCPU-minutes."]}}